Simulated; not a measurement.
{"formula": "C12H15ClN2OS", "space_group": "P-1", "property": "orbital make-up of the electronic states", "method": {"name": "r²SCAN+rVV10, with Löwdin's projections of the states", "program": "our DFT code", "known_error": "In our tests on 61 crystals, our DFT code and VASP agreed within 0.05 eV on a centre and 1 point on a share nine times in ten, but another choice of orbitals often changes a share by 10 to 60% of itself, and typically moves a centre by 0.1 eV, or by 0.3 for an early metal's d and 0.7 for a metal's p."}, "notes": ["Our DFT code projects the states on free atoms' orbitals, made orthogonal by Löwdin's method, and our own script averages over energy, so counts and shares are approximate.", "A shell's centre is the mean energy of the middle 80% of its filled states, over all its element's atoms, and its marks are the means around their 10% and 90% points. Its count includes its share of the bonds, so a formally empty shell has one too.", "What a shell has below the lowest energy that is counted, as in the 2s bands of N, O and F, is left out, so its count can be short.", "Energies are from the valence-band top, and states are counted down to −12 eV. A shell may have gaps between its marks, so its centre is a mean and needn't be a level. Weight in a distant band can pull a mark far out, and the centre too.", "The shares of the highest filled and the lowest empty state are means over any states that are degenerate with them. Those within 0.3 eV can differ, since a flatter band nearby can outweigh that state.", "The rest of the states lies in shells that aren't named, such as most elements' outer s, or in no orbital, as between the atoms.", "The remaining notes are on the crystal's structure and ground state.", "In a crystal of molecules, the gap in r²SCAN+rVV10 was typically 35 to 45% narrower than by G₀W₀ in our tests."], "structure": {"cell": {"a": 6.119, "b": 10.748, "c": 11.094, "alpha": 111.79, "beta": 98.16, "gamma": 101.17}, "sites": [["C", "2i", 0.0157, 0.0079, 0.3159], ["C", "2i", 0.0322, 0.4265, 0.3479], ["C", "2i", 0.1102, 0.8333, 0.1079], ["C", "2i", 0.0796, 0.3215, 0.3829], ["C", "2i", 0.0972, 0.7901, 0.6301], ["C", "2i", 0.1786, 0.8179, 0.2396], ["C", "2i", 0.1156, 0.2742, 0.9762], ["C", "2i", 0.1942, 0.5797, 0.6984], ["C", "2i", 0.295, 0.8249, 0.0294], ["C", "2i", 0.3239, 0.7931, 0.6759], ["C", "2i", 0.3727, 0.688, 0.7099], ["C", "2i", 0.4911, 0.8341, 0.3982], ["H", "2i", 0.0548, 0.8879, 0.4204], ["H", "2i", 0.1258, 0.7079, 0.2223], ["H", "2i", 0.1694, 0.5134, 0.3588], ["H", "2i", 0.09, 0.3788, 1.0101], ["H", "2i", 0.2381, 0.8391, 0.9389], ["H", "2i", 0.1753, 0.2559, 0.0639], ["H", "2i", 0.255, 0.3255, 0.4216], ["H", "2i", 0.3256, 0.7219, -0.0002], ["H", "2i", 0.2478, 0.2696, 0.9194], ["H", "2i", 0.3228, 0.1319, 0.5741], ["H", "2i", 0.456, 0.9027, 0.0876], ["H", "2i", 0.424, 0.8865, 0.4841], ["H", "2i", 0.4355, 0.7214, 0.3686], ["H", "2i", 0.461, 0.8809, 0.6885], ["H", "2i", 0.4519, 0.3076, 0.2516], ["O", "2i", 0.4183, 0.8677, 0.2894], ["N", "2i", 0.0501, 0.898, 0.5972], ["N", "2i", 0.0553, 0.8935, 0.3296], ["S", "2i", 0.0628, 1.0088, 0.1625], ["Cl", "2i", 0.2577, 0.4496, 0.7436]], "relaxed_in": "r²SCAN+rVV10", "starting_structure": "a measured one from the Crystallography Open Database"}, "values": {"filled_shells": {"C 2p": {"electrons_per_atom": 2.7, "centre_eV": -4.91, "lower_mark_eV": -8.9, "upper_mark_eV": -1.5}, "H 1s": {"electrons_per_atom": 0.7, "centre_eV": -5.23, "lower_mark_eV": -9.6, "upper_mark_eV": -2.6}, "O 2p": {"electrons_per_atom": 4.3, "centre_eV": -3.61, "lower_mark_eV": -7.6, "upper_mark_eV": -0.9}, "N 2p": {"electrons_per_atom": 3.7, "centre_eV": -4.2, "lower_mark_eV": -9.5, "upper_mark_eV": -0.2}, "S 3p": {"electrons_per_atom": 4.0, "centre_eV": -2.39, "lower_mark_eV": -6.8, "upper_mark_eV": -0.3}, "Cl 3p": {"electrons_per_atom": 5.1, "centre_eV": -3.26, "lower_mark_eV": -6.6, "upper_mark_eV": -1.5}}, "shares_within_0.3_eV_of_the_valence_band_top_percent": {"C 2p": 38, "N 2p": 34, "S 3p": 11, "Cl 3p": 8, "O 2p": 4, "H 1s": 1, "the rest": 4}, "shares_within_0.3_eV_of_the_conduction_band_bottom_percent": {"C 2p": 82, "S 3p": 3, "H 1s": 2, "N 2p": 2, "Cl 3p": 1, "the rest": 10}, "shares_of_the_highest_filled_state_percent": {"C 2p": 54, "N 2p": 23, "Cl 3p": 8, "S 3p": 8, "O 2p": 2, "H 1s": 1, "the rest": 4}, "shares_of_the_lowest_empty_state_percent": {"C 2p": 78, "S 3p": 4, "H 1s": 3, "N 2p": 3, "Cl 3p": 1, "the rest": 12}}, "ground_state": {"method": "r²SCAN+rVV10", "program": "our DFT code", "energy_above_hull_meV_per_atom": 219, "magnetic_order": "none"}, "run_times": {"this_property": ["Our DFT code, r²SCAN+rVV10 single point with density of states (64 atoms, 45 k-points, 360-point k-mesh for the density of states): 3.5 min on 16 vCPUs (Intel Xeon)."]}}